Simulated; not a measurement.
{"formula": "Rb2PtNp3O12", "space_group": "R-3m", "property": "relaxed structure and formation energy", "method": {"name": "r²SCAN", "program": "dft", "known_error": "On compounds of Pa to Cm in our tests, with or without rVV10, it missed over 50 measured formation enthalpies by 0.07 to 0.08 eV per atom and 147 volumes by 2.2% on average."}, "notes": ["A learned potential took the relaxation's first steps, and DFT finished it. No distortion of lower symmetry was looked for, except any that an order of spins or orbitals brings, so the crystal may be unstable against one.", "The values with spin–orbit coupling rest on a further run, with no atom moved and the spins started along c. All the others leave it out. With Pa to Cm we haven't tested the coupling's effect on the formation energy against measurement, and it can differ much between functionals and between programs.", "The hull is built from a list of measured and predicted phases of these elements, in the same method. Most of those were relaxed by a learned potential and then loosely by DFT, which in a few left the potential's cell as it was.", "In our tests the cohesive energies of 22 transition metals missed by 0.4 eV per atom on average, and a compound carries its elements' errors in proportion.", "In our tests the cohesive energies of Th to Cm missed by up to 1 eV per atom.", "A label such as O1 counts that element's sites, in the structure's order.", "The formation energy is relative to bcc Rb, fcc Pt, α-Np and O₂ molecules.", "Our list of phases has no other structure of this formula, so none was compared.", "A partly filled 5f shell has several states in r²SCAN, and a calculation can end in one that is up to 0.1 eV per atom above the lowest, with another gap and another ranking of the magnetic orders.", "The moments on neptunium are the spins alone, without the orbital moment, which opposes the spin and is usually as large or larger. The real moments on neptunium, and their order, may be quite different, or they may vanish.", "Neptunium has no stable isotope, so this crystal is radioactive.", "With spin–orbit coupling a gap in r²SCAN is usually too narrow, so it needn't be nearer the real one than the gap without.", "r²SCAN can choose the wrong magnetic order, or give one to a crystal that really has none."], "caution": "Some of these results are doubtful; see the notes after them.", "structure": {"cell": {"a": 7.794, "c": 17.801}, "sites": [["Rb", "6c", 0, 0, 0.3677], ["Pt", "3a", 0, 0, 0], ["Np", "9d", 0.5, 0, 0.5], ["O", "18h", 0.1233, 0.8767, 0.9399], ["O", "18h", 0.1274, 0.8726, 0.1943]], "relaxed_in": "r²SCAN", "before_relaxation": {"source": "a calculated one from the Alexandria database", "space_group": "R-3m", "cell": {"a": 7.848, "c": 18.1}, "sites": [["Rb", "6c", 0, 0, 0.3696], ["Pt", "3a", 0, 0, 0], ["Np", "9d", 0.5, 0, 0.5], ["O", "18h", 0.1233, 0.8767, 0.9392], ["O", "18h", 0.1274, 0.8726, 0.1936]]}}, "values": {"formation_energy_eV_per_atom": -2.49, "energy_above_hull_meV_per_atom": 34, "cohesive_energy_eV_per_atom": 5.51, "band_gap_eV": 1.35, "gap_is_direct": false, "least_direct_gap_eV": 1.37, "density_g_per_cm3": 6.75, "volume_Å3_per_atom": 17.34, "magnetic_order": "ferrimagnetic", "kind_of_order_is_decided_in_this_method": false, "net_moment_μB_per_formula_unit": 1.0, "formation_energy_with_spin_orbit_eV_per_atom": -2.547, "band_gap_with_spin_orbit_eV": 1.2, "dimensions_of_bonding": 3, "is_polar": false, "nearest_neighbours_Å": {"Pt–O": 1.98, "Np–O": 1.99, "Rb–O": 3.3}, "neighbours": {"Rb": "9 O (3 at 3.30, 3 at 3.35 and 3 at 3.53 Å) [9 more O at 3.97 to 3.98 Å]", "Pt": "6 O at 1.98 Å [PtO₆ octahedron, angles 86 to 94°]", "Np": "6 O (2 at 1.99 and 4 at 2.10 Å) [NpO₆ octahedron]", "O1": "1 Pt at 1.98 Å, 1 Np at 1.99 Å and 1 Rb at 3.30 Å", "O2": "2 Np at 2.10 Å (137° apart) and 2 Rb at 3.35 and 3.53 Å"}, "shortest_distances_of_other_pairs_Å": {"Pt–Np": 3.72, "Np–Np": 3.9}, "lowest_mixture_of_other_formulas": [{"formula": "Rb2Np2O7", "space_group": "Imma", "share_of_atoms": 0.611, "formation_energy_eV_per_atom": -2.879, "structure_is_by_analogy": true}, {"formula": "NpO3", "space_group": "I4/mcm", "share_of_atoms": 0.222, "formation_energy_eV_per_atom": -2.971, "structure_is_by_analogy": true}, {"formula": "PtO2", "space_group": "Pnnm", "share_of_atoms": 0.167, "formation_energy_eV_per_atom": -0.625, "structure_is_from": "the Materials Project"}], "energy_above_that_mixture_meV_per_atom": 34}, "notes_on_the_results": {"notes": ["Through its 6 O, Pt shares corners with 6 Np. Through its 6 O, Np shares corners with 2 Pt and 4 Np (Np–O–Np 137°). That count leaves out Rb.", "The magnetic order is undecided, since the lowest states are too close to rank with confidence.", "The gap depends on the order: in r²SCAN and on the same k-points, another state, with opposed spins and no net moment, has a gap that is 0.07 eV wider.", "The band gap runs from the top of the valence bands at the zone-boundary point k = (0, 0, 1.5) in the minority spin to the bottom of the conduction bands at the zone-boundary point k = (0, 0, 1.5) in the other. The least direct gap within one spin lies at the zone-boundary point k = (0, 0, 1.5). r²SCAN puts the filled 5f levels of neptunium too high and the empty ones too low, so the real gap may be much wider than r²SCAN's, as it was by 1.5 to 2 eV in our tests of three dioxides. Here k is in the reciprocal axes of the conventional cell."]}, "run_times": {"relaxation_and_ground_state": ["The learned potential PET-OMat, first guess at the structure, which DFT may not use (18 atoms): 7 s on 4 vCPUs (AMD EPYC).", "r²SCAN single point, 6 runs (18 atoms): from 14 s (3×3×3 k-mesh, light settings) to 53 s (4×4×4 k-mesh, spin-polarised, light settings) on 4 vCPUs, summing to 3.0 min.", "r²SCAN single point, 14 runs (spin-polarised): from 18 s (36 atoms, 25 k-points, light settings) to 3.4 min (36 atoms, 108 k-points) on 16 vCPUs (Intel Xeon), summing to 18 min.", "r²SCAN relaxation (18 atoms, 3×3×3 k-mesh, spin-polarised, 6 steps): 52 s on 16 vCPUs (Intel Xeon).", "r²SCAN single point with band energies, 3 runs (18 atoms, spin-polarised): from 49 s (3×3×3 k-mesh, bands at 12 k-points) to 2.9 min (6×6×6 k-mesh, bands at 113 k-points) on 16 vCPUs (Intel Xeon), summing to 5.7 min.", "r²SCAN+SOC single point with band energies, 2 runs (18 atoms, 3×3×3 k-mesh): 3.3 min (bands at 12 k-points) and 11 min (with a search for the band edges over many further k-points) on 16 vCPUs (Intel Xeon).", "Together these used 11 vCPU-hours."]}}